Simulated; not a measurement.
{"formula": "InAl7N8", "space_group": "Cm", "property": "a dopant's or impurity's charge states, levels and formation energy", "of": {"defect": "Si on N's site", "site": ["N", "2a", 0.6919, 0, 0.0059]}, "series": ["Guests on N's site in InAl7N8 (Cm)", "Si on N's site in different crystals"], "results": {"r²SCAN": {"method": {"name": "r²SCAN supercell at one k-point, searched from several starting structures in PBEsol, corrected for its size, and set against HSE06's band edges, with the energies of the states that are stable or nearly so from a larger supercell of 128 atoms", "program": "VASP 6.6.1 for the supercells and the alignment of the band edges, and our DFT code for the host's permittivities, gap in HSE06 and competing phases, with our own scripts for the search, the relaxations and the size correction", "known_error": "As it's run here, 23 levels of single acceptors were 0.20 eV from measured ones on average, or 48% of their mean depth, and mostly too deep. It gave no value for 1 more, which may be the harder ones. The tests of the method as it's run here weren't blind: the calculation, and our rules for which values count, were refined after results on those cases had been seen, though nothing was fitted to them. With earlier builds and no larger supercell, a blind test missed our pass mark on 15 acceptors, whose depths were 0.20 eV from measured ones on average (75% of the mean depth), and mostly too large. Formation energies were checked only for 8 interstitial 3d metals in Si, and were 0.43 eV (16%) from measured ones on average, and mostly too low.", "formation_energies": "They are VASP's, all lowered by 0.14 eV, which is our DFT code's difference from it on single points at a charge of 0, each with its own elements. That is because VASP's PAW files here are lighter. At a charge of +5 the shifted energy still lies about 0.13 eV above our DFT code's."}, "values": {"host_band_gap_in_HSE06_eV": 4.53, "stable_charges": [5, 1, 0, -1], "further_charges_may_be_stable": true, "transition_levels": [{"charges": "+5/+1", "above_valence_band_eV": 1.35, "below_conduction_band_eV": 3.18}, {"charges": "+1/0", "above_valence_band_eV": 2.07, "below_conduction_band_eV": 2.46}, {"charges": "0/-1", "above_valence_band_eV": 2.79, "below_conduction_band_eV": 1.74}], "formation_energy_with_fermi_level_at_valence_band_top_eV": {"+5": 2.5, "+4": 4.49, "+3": 5.27, "+2": 6.66, "+1": 7.91, "0": 9.98, "-1": 12.76}, "formation_energy_with_fermi_level_in_mid_gap_eV": 9.98, "growth_for_these_energies": {"chemical_potentials_from_elements_at_0_K_eV": {"Si": -2.71, "N": -0.2}, "in_equilibrium_with": ["the phases into which the crystal would decompose, in its place", "elemental In", "solid InN from the Materials Project", "solid Si₃N₄ from the Materials Project"]}, "unpaired_electrons": {"+5": 0, "+1": 2, "0": 1, "-1": 0}, "capture_of_a_carrier": {"charge_before": -1, "captures": "hole", "zero_phonon_line_eV": 2.79, "relaxation_energy_eV": 0.63, "mean_phonon_energy_meV": 70, "huang_rhys_factor": 9.0, "emission_peak_if_radiative_eV": 2.16, "emission_width_at_300_K_eV": 0.53}}, "bader_charges": {"method": "Bader's partition of r²SCAN's density in our DFT code, on VASP's structures and spins, in units of e. They are usually much smaller than formal charges.", "by_the_cell's_charge": {"+5": {"guest": 1.67, "atom_that_it_replaces": -2.48, "nearest_neighbours": [{"element": "N", "count": 3, "mean_charge": -2.47, "in_the_perfect_crystal": -2.49}]}, "+1": {"atom_that_it_replaces": -2.48, "nearest_neighbours": [{"element": "Al", "count": 4, "mean_charge": 2.43, "in_the_perfect_crystal": 2.5}]}, "0": {"guest": -2.21, "atom_that_it_replaces": -2.48, "nearest_neighbours": [{"element": "Al", "count": 4, "mean_charge": 2.42, "in_the_perfect_crystal": 2.5}]}, "−1": {"guest": -2.76, "atom_that_it_replaces": -2.48, "nearest_neighbours": [{"element": "Al", "count": 4, "mean_charge": 2.41, "in_the_perfect_crystal": 2.5}]}}}, "second_code": {"method": "Our DFT code repeated the stable states in r²SCAN as single points on VASP's structures and spins, with its own PAW files and its own energies of the elements. It then searched each for a lower electronic state, with the spin free and the atoms held. The structures, the band edges, any change in a larger supercell and any hydrogen-like estimate are taken from the first calculation, so those aren't checked.", "levels_above_valence_band": {"(+5/+1)": {"VASP_eV": 1.35, "dft_eV": 1.38, "difference_as_percent_of_the_gap": 0.7}, "(+1/0)": {"VASP_eV": 2.07, "dft_eV": 2.06, "difference_as_percent_of_the_gap": 0.0}, "(0/−1)": {"VASP_eV": 2.79, "dft_eV": 2.78, "difference_as_percent_of_the_gap": -0.2}}, "formation_energy_from_the_elements_in_mid_gap": {"VASP_eV": 7.6, "dft_eV": 7.46, "difference_as_percent": -1.9}, "search_by_charge": {"+5": "It found no state more than 0.05 eV lower.", "+1": "It found no state more than 0.05 eV lower.", "0": "It found no state more than 0.05 eV lower.", "−1": "It found no state more than 0.05 eV lower."}}, "g0w0": {"method": "Our DFT code ran G₀W₀ from r²SCAN, without spin–orbit coupling, on the host's own cell, with a k-mesh of 3×3×3, and on the defect's closed shells, with the supercell's 64 sites and one k-point. A closed shell's quasiparticle gives the level with the atoms held, and our own code corrects that for the cell's size, taking its charge as a point. VASP's energy of the relaxation that follows is added where an electron leaves, and subtracted where one arrives. A level that takes several electrons at once is the mean of its steps. These levels weren't converged in the cell's size or checked against measurements, and a d or f level can depend strongly on the functional from which G₀W₀ starts.", "host's_gap_eV": 5.17, "levels": {"(0/−1)": {"r²SCAN's_level_as_percent_of_HSE06's_gap": 62, "G₀W₀'s_level_above_its_valence_band_eV": 2.95, "as_percent_of_its_gap": 57, "steps": [{"from_charge": -1, "to_charge": 0, "G₀W₀'s_level_with_the_atoms_held_eV": 2.1, "r²SCAN's_relaxation_energy_in_the_first_supercell_eV": 0.64, "change_in_a_larger_supercell_eV": 0.2}]}}}}, "HSE06": {"method": {"name": "HSE06 supercell at one k-point, with the atoms relaxed from where r²SCAN left them after a search in PBEsol, and corrected for its size, with r²SCAN's changes of energy in a larger supercell of 128 atoms", "program": "Our DFT code, after the semilocal runs in VASP 6.6.1, with our own scripts for the search, the relaxations and the size correction", "known_error": "As it's run here, 22 levels of single acceptors were 0.12 eV from measured ones on average, or 29% of their mean depth. It gave no value for 2 more, which may be the harder ones. The tests of the method as it's run here weren't blind: the calculation, and our rules for which values count, were refined after results on those cases had been seen, though nothing was fitted to them."}, "values": {"host_band_gap_eV": 4.54, "stable_charges": [5, 1, 0, -1], "further_charges_may_be_stable": true, "transition_levels": [{"charges": "+5/+1", "above_valence_band_eV": 1.39, "below_conduction_band_eV": 3.15}, {"charges": "+1/0", "above_valence_band_eV": 1.94, "below_conduction_band_eV": 2.6}, {"charges": "0/-1", "above_valence_band_eV": 2.62, "below_conduction_band_eV": 1.92}], "capture_of_a_carrier": {"charge_before": -1, "captures": "hole", "zero_phonon_line_eV": 2.62, "relaxation_energy_eV": 0.62, "mean_phonon_energy_meV": 74, "huang_rhys_factor": 8.4, "classical_barrier_to_nonradiative_capture_eV": 1.62, "emission_peak_if_radiative_eV": 2.0, "emission_width_at_300_K_eV": 0.53}}}, "DD-RSH-CAM": {"method": {"name": "DD-RSH-CAM supercell at one k-point, with the atoms relaxed from where r²SCAN left them after a search in PBEsol, and corrected for its size, with r²SCAN's changes of energy in a larger supercell of 128 atoms", "program": "Our DFT code, after the semilocal runs in VASP 6.6.1, with our own scripts for the search, the relaxations and the size correction", "known_error": "As it's run here, 20 levels of single acceptors were 0.53 eV from measured ones on average, or 122% of their mean depth, and mostly too deep. We count that as a miss. It gave no value for 4 more, which may be the harder ones. The tests of the method as it's run here weren't blind: the calculation, and our rules for which values count, were refined after results on those cases had been seen, though nothing was fitted to them."}, "values": {"host_band_gap_eV": 5.22, "stable_charges": [5, 1, 0, -1], "further_charges_may_be_stable": true, "transition_levels": [{"charges": "+5/+1", "above_valence_band_eV": 1.92, "below_conduction_band_eV": 3.3}, {"charges": "+1/0", "above_valence_band_eV": 2.45, "below_conduction_band_eV": 2.76}, {"charges": "0/-1", "above_valence_band_eV": 3.13, "below_conduction_band_eV": 2.09}], "capture_of_a_carrier": {"charge_before": -1, "captures": "hole", "zero_phonon_line_eV": 3.13, "relaxation_energy_eV": 0.63, "mean_phonon_energy_meV": 75, "huang_rhys_factor": 8.5, "classical_barrier_to_nonradiative_capture_eV": 2.46, "emission_peak_if_radiative_eV": 2.49, "emission_width_at_300_K_eV": 0.54}}}}, "formation_energy_from_the_elements_in_mid_gap": {"about": "The guest comes from its element at 0 K, and any atom that it replaces returns to its own, so no compound limits their chemical potentials. The Fermi level is in the middle of HSE06's gap, and each method has its own lowest charge there. The elements have r²SCAN's structures and magnetic orders in each method, but for weak moments and moves worth under 0.05 eV, and any change that r²SCAN found in a larger supercell is added in each. Unless it's noted otherwise, the r²SCAN and rev-vdW-DF2 values are VASP's, shifted by our DFT code's difference from it on single points in r²SCAN. The HSE06 value comes from the same code and supercells as its levels, with no dispersion forces. The rev-vdW-DF2 value comes from single points in VASP on r²SCAN's structures and spins, at each charge within 0.5 eV of the lowest in r²SCAN. HSE06's and rev-vdW-DF2's formation energies haven't been checked against measurements.", "r²SCAN": {"program": "VASP, shifted towards our DFT code", "charge": 0, "energy_eV": 7.46}, "HSE06": {"program": "our DFT code", "charge": 0, "energy_eV": 7.18, "by_charge_with_fermi_level_at_valence_band_top_eV": {"+5": -0.33, "+1": 5.24, "0": 7.18, "−1": 9.8}}, "rev-vdW-DF2": {"program": "VASP, shifted towards our DFT code", "charge": 0, "energy_eV": 7.3}, "agreement": {"on_the_sign": "they agree", "spread_eV": 0.28, "spread_as_percent_of_the_mean_size": 4}}, "explaining_quantities": {"about": "These are for the first supercell, and the charges that came out stable, except those whose energy is only an estimate. Each functional relaxes from the last one's structure, and stops once it's predicted to gain under 8 meV more (16 in r²SCAN, after its first step), so distances may be a few hundredths of an Å off its own minimum, or still the last one's. One k-point can split bonds that should be equal, by as much as 6% for a soft centre in a narrow gap, and so a splitting of that size doesn't show a real distortion. A guest's move off its site may be false too. Orbitals are Kohn–Sham ones at the supercell's one k-point, which misses the band edges, and count from that functional's own valence-band top with no correction for the cell's charge, so they aren't transition levels. The nearest atoms needn't all be bonded.", "host_band_edges_on_r²SCAN's_structure_with_the_mean_potentials_aligned": {"r²SCAN": {"valence_band_top_eV": 0.0, "conduction_band_bottom_eV": 3.81}, "HSE06": {"valence_band_top_eV": -0.63, "conduction_band_bottom_eV": 3.9}}, "host_static_permittivity_in_r²SCAN_principal_values": [8.3, 8.3, 9.5], "r²SCAN": {"moments_and_shares": "within VASP's atomic spheres", "nearest_atoms_of_the_replaced_atom_Å": {"Al": [1.93, 1.93, 1.93, 1.95]}, "by_charge": {"+5": {"nearest_atoms_Å": {"N": [1.89], "Al": [2.54]}, "guest_off_its_site_Å": 1.6, "largest_move_of_a_host_atom_Å": 1.68, "the_cell's_moment_μB": 0, "highest_filled_orbital": {"eV": 0.07, "percent_on_the_guest": 22}, "lowest_empty_orbital": {"eV": 3.81, "percent_on_the_guest": 18}}, "+1": {"nearest_atoms_Å": {"Al": [2.31, 2.35, 2.35, 2.52]}, "guest_off_its_site_Å": 0.16, "largest_move_of_a_host_atom_Å": 0.73, "the_cell's_moment_μB": 2, "moment_on_the_guest_μB": 0.45, "highest_filled_orbital": {"eV": 1.11, "percent_on_the_guest": 37}, "lowest_empty_orbital": {"eV": 2.01, "percent_on_the_guest": 40}}, "0": {"nearest_atoms_Å": {"Al": [2.29, 2.29, 2.32, 2.36]}, "guest_off_its_site_Å": 0.14, "largest_move_of_a_host_atom_Å": 0.55, "the_cell's_moment_μB": 1, "moment_on_the_guest_μB": 0.22, "highest_filled_orbital": {"eV": 1.35, "percent_on_the_guest": 37}, "lowest_empty_orbital": {"eV": 2.14, "percent_on_the_guest": 38}}, "-1": {"nearest_atoms_Å": {"Al": [2.24, 2.24, 2.24, 2.31]}, "guest_off_its_site_Å": 0.06, "largest_move_of_a_host_atom_Å": 0.42, "the_cell's_moment_μB": 0, "highest_filled_orbital": {"eV": 1.5, "percent_on_the_guest": 36}, "lowest_empty_orbital": {"eV": 4.68, "percent_on_the_guest": 1}}}}, "HSE06": {"moments_and_shares": "Hirshfeld's and Voronoi's, in our DFT code", "nearest_atoms_of_the_replaced_atom_Å": {"Al": [1.93, 1.93, 1.93, 1.95]}, "by_charge": {"+5": {"nearest_atoms_Å": {"N": [1.88], "Al": [2.52]}, "guest_off_its_site_Å": 1.61, "largest_move_of_a_host_atom_Å": 1.67, "the_cell's_moment_μB": 0, "highest_filled_orbital": {"eV": 0.32, "percent_on_the_guest": 34}, "lowest_empty_orbital": {"eV": 4.61, "percent_on_the_guest": 12}}, "+1": {"nearest_atoms_Å": {"Al": [2.32, 2.37, 2.37, 2.52]}, "guest_off_its_site_Å": 0.17, "largest_move_of_a_host_atom_Å": 0.74, "the_cell's_moment_μB": 2, "moment_on_the_guest_μB": 0.84, "highest_filled_orbital": {"eV": 1.3, "percent_on_the_guest": 39}, "lowest_empty_orbital": {"eV": 2.76, "percent_on_the_guest": 42}}, "0": {"nearest_atoms_Å": {"Al": [2.3, 2.3, 2.34, 2.36]}, "guest_off_its_site_Å": 0.15, "largest_move_of_a_host_atom_Å": 0.55, "the_cell's_moment_μB": 1, "moment_on_the_guest_μB": 0.41, "highest_filled_orbital": {"eV": 1.53, "percent_on_the_guest": 38}, "lowest_empty_orbital": {"eV": 2.84, "percent_on_the_guest": 40}}, "-1": {"nearest_atoms_Å": {"Al": [2.26, 2.26, 2.26, 2.31]}, "guest_off_its_site_Å": 0.08, "largest_move_of_a_host_atom_Å": 0.43, "the_cell's_moment_μB": 0, "highest_filled_orbital": {"eV": 1.68, "percent_on_the_guest": 38}, "lowest_empty_orbital": {"eV": 5.43, "percent_on_the_guest": 1}}}}, "DD-RSH-CAM": {"moments_and_shares": "Hirshfeld's and Voronoi's, in our DFT code", "nearest_atoms_of_the_replaced_atom_Å": {"Al": [1.93, 1.94, 1.94, 1.96]}, "by_charge": {"+5": {"nearest_atoms_Å": {"Al": [2.53]}, "guest_off_its_site_Å": 1.63, "largest_move_of_a_host_atom_Å": 1.68, "the_cell's_moment_μB": 0, "highest_filled_orbital": {"eV": 0.54, "percent_on_the_guest": 37}, "lowest_empty_orbital": {"eV": 5.45, "percent_on_the_guest": 11}}, "+1": {"nearest_atoms_Å": {"Al": [2.32, 2.38, 2.38, 2.54]}, "guest_off_its_site_Å": 0.17, "largest_move_of_a_host_atom_Å": 0.75, "the_cell's_moment_μB": 2, "moment_on_the_guest_μB": 0.86, "highest_filled_orbital": {"eV": 1.46, "percent_on_the_guest": 40}, "lowest_empty_orbital": {"eV": 3.61, "percent_on_the_guest": 42}}, "0": {"nearest_atoms_Å": {"Al": [2.3, 2.31, 2.35, 2.36]}, "guest_off_its_site_Å": 0.15, "largest_move_of_a_host_atom_Å": 0.56, "the_cell's_moment_μB": 1, "moment_on_the_guest_μB": 0.42, "highest_filled_orbital": {"eV": 1.68, "percent_on_the_guest": 39}, "lowest_empty_orbital": {"eV": 3.69, "percent_on_the_guest": 40}}, "-1": {"nearest_atoms_Å": {"Al": [2.26, 2.27, 2.27, 2.32]}, "guest_off_its_site_Å": 0.08, "largest_move_of_a_host_atom_Å": 0.44, "the_cell's_moment_μB": 0, "highest_filled_orbital": {"eV": 1.83, "percent_on_the_guest": 38}, "lowest_empty_orbital": {"eV": 6.22, "percent_on_the_guest": 1}}}}}, "structure": {"host": {"relaxed_in": "r²SCAN", "relaxed_by": "our DFT code", "cell": {"a": 10.17, "b": 6.315, "c": 7.464, "beta": 132.77}, "sites": [["In", "2a", 0, 0, 0], ["Al", "2a", 0.0872, 0, 0.6678], ["Al", "2a", 0.5008, 0, 0.0076], ["Al", "2a", 0.5767, 0, 0.6676], ["Al", "4b", 0.2497, 0.2528, 0.5039], ["Al", "4b", 0.3373, 0.2498, 0.1753], ["N", "2a", 0.2086, 0, 0.0022], ["N", "2a", 0.277, 0, 0.6695], ["N", "2a", 0.6919, 0, 0.0059], ["N", "2a", 0.7506, 0, 0.6437], ["N", "4b", 0.0273, 0.2674, 0.1858], ["N", "4b", 0.439, 0.2528, 0.5054]], "starting_structure": "an ordered model of a disordered alloy, made by putting other elements into a structure from the Materials Project or the Crystallography Open Database and relaxing it with the learned potential PET-OMat"}, "defect_in_r²SCAN": {"supercell_vectors_Å": [[-5.07, 6.315, 5.478], [5.07, 6.315, -5.478], [-5.1, 6.315, -5.481]], "the_16_nearest_atoms_from_the_guest_by_charge_Å": {"+5": [["N", 0.4, -1.41, -1.15], ["N", 0.4, 1.41, -1.15], ["N", -1.87, 0.0, -0.27], ["Al", 1.88, 0.0, -1.7], ["Al", -1.61, -1.68, -1.26], ["Al", -1.61, 1.68, -1.26], ["Al", -2.27, 0.0, 1.62], ["N", 3.2, 0.0, -0.49], ["Al", 1.09, 1.76, 2.57], ["Al", 1.09, -1.76, 2.58], ["Al", 1.09, -3.13, -0.29], ["Al", 1.09, 3.14, -0.29], ["N", 0.57, -3.17, 1.52], ["N", 0.57, 3.17, 1.52], ["Al", 0.88, 1.68, -3.15], ["Al", 0.88, -1.67, -3.16]], "+1": [["Al", 0.77, 0.0, -2.18], ["Al", 0.94, 1.81, 1.17], ["Al", 0.94, -1.81, 1.17], ["Al", -2.52, 0.0, -0.01], ["N", -2.54, 1.51, 1.05], ["N", -2.54, -1.52, 1.06], ["N", -2.5, 0.0, -1.92], ["N", 0.37, 3.17, 0.02], ["N", 0.37, -3.17, 0.02], ["In", 3.25, 0.0, -0.02], ["N", 0.12, -1.64, -2.82], ["N", 0.12, 1.64, -2.82], ["N", 0.14, 1.61, 2.85], ["N", 0.14, -1.61, 2.85], ["N", 2.64, 0.0, -2.02], ["N", 2.78, -1.72, 1.05]], "0": [["Al", 0.77, -0.08, -2.15], ["Al", 0.87, 1.77, 1.15], ["Al", 0.93, -1.83, 1.09], ["Al", -2.36, 0.01, 0.01], ["In", 3.14, -0.03, -0.03], ["N", -2.54, -0.03, -1.91], ["N", -2.59, -1.53, 1.05], ["N", 0.36, 3.17, 0.01], ["N", 0.1, 1.58, -2.8], ["N", -2.64, 1.52, 1.08], ["N", 0.12, -1.64, 2.8], ["N", 0.35, -3.24, 0.01], ["N", 0.11, 1.6, 2.86], ["N", 0.09, -1.69, -2.85], ["N", 2.65, -0.03, -2.07], ["N", 2.74, 1.72, 1.05]], "-1": [["Al", 0.7, 0.0, -2.13], ["Al", 0.79, 1.8, 1.08], ["Al", 0.79, -1.8, 1.08], ["Al", -2.31, 0.0, 0.04], ["In", 2.96, 0.0, -0.03], ["N", -2.61, 0.0, -1.89], ["N", 0.03, -1.63, 2.83], ["N", 0.03, 1.63, 2.83], ["N", 0.28, 3.26, 0.0], ["N", 0.28, -3.26, 0.0], ["N", 0.03, 1.64, -2.85], ["N", -2.72, -1.52, 1.06], ["N", -2.71, 1.51, 1.06], ["N", 0.03, -1.64, -2.85], ["N", 2.59, 0.0, -2.1], ["N", 2.67, 1.77, 1.06]]}}}, "notes": {"on all the methods": ["Charges from +5 to −1 were calculated, in a supercell of 64 atoms whose images lie 9.8 Å apart. There, at one mean-value k-point, away from Γ, VASP relaxed 241 defect structures with PBEsol, and then, with r²SCAN, the best at each charge that the defect held. A relaxation stops, often at its first step in the second functional, once it is predicted to gain under 4 meV more in the first or 8 meV in the second (16 after its first step), and that gain is counted. One that runs out of steps may have up to 50 meV left. The size correction (after Kumagai and Oba) uses a static permittivity of 8.3 to 9.5 by axis. Of the structures in PBEsol, 48 began from random distortions on the reported site, at charges of +5, +4, +2, +1, 0 and −1. Where PBEsol left other forms near the best there, the lowest few were relaxed in r²SCAN too. Last, 13 in PBEsol began from the best structure of a nearby charge. That stage found no clearly lower state that is counted. Since the first supercell's size can decide between close structures, six more of them, at charges of +5 and +4, were relaxed in r²SCAN in a larger one too. So were two that came of relaxing a winner's structure at a nearby charge in the first supercell, at charges of +4 and +3. For the charge +5 such a structure lies 0.26 eV (6% of HSE06's gap) below the earlier choice there, and 0.40 eV above it in the first supercell. It takes that one's place in both cells. A structure that was replaced didn't go on to the hybrids, in which it could be the lower. Each of three sites of N had its own search through the charges. The numbers here are for the site N3, on which the defect costs least in r²SCAN, to within 0.05 eV, at a charge of 0. Of the six sites that N has, only three were calculated.", "The levels on the other sites are only for information, and are from r²SCAN's energies in the first supercell, counted from HSE06's valence-band top.", "No charge more positive than +5 was calculated, though it may reach one, so a level may be missing, and the formation energy too high.", "At a charge of +4 the larger supercell changed the energy by far more than is usual, so the two cells may have relaxed to different structures, and the energies and levels there are less sure.", "Only the nearest neighbours are listed, so longer bonds may be left out.", "An element's sites are numbered in the order in which the structure lists them.", "Every value leaves out spin–orbit coupling, which in r²SCAN hardly changes the host's gap.", "The host was relaxed with its symmetry kept. On a coarser k-mesh that both codes took, VASP's gap with the supercell's PAW files differs from our DFT code's in HSE06 by −0.011 eV (−0.2%), and in DD-RSH-CAM by −0.041 eV (−0.8%). The conduction-band bottom is set by our DFT code's gap, so depths below it from VASP's cells would change by as much against VASP's own.", "DD-RSH-CAM's share of exact exchange comes from the electronic permittivity in r²SCAN, and wasn't made self-consistent. Fitted to the screening in the random-phase approximation on r²SCAN's bands, its inverse range is 1.43 Å⁻¹.", "The search can still miss a lower structure. In 91 settled defects of a random sample, twelve further random starting structures at each charge that they held lowered the least energy at some Fermi level by over 0.1 eV in 11, in r²SCAN's first supercell. The median of those falls was 0.4 eV (17% of the gap), and the largest 1.9 eV. Counting unstable charges too, 27 of 424 states fell by over 0.1 eV. This record's values include no such further random structures.", "To scale any error here, 0.1 eV is 2.2% of this crystal's gap in HSE06. The tests and other runs of ours that the methods' notes cite mostly used earlier builds of the programs."], "on r²SCAN": ["Aligned by the mean electrostatic potential, HSE06's valence-band top lies 0.63 eV below r²SCAN's, and its conduction-band bottom 0.09 eV above r²SCAN's, whose gap is 3.81 eV with the supercell's settings. Unless it is said below, a deep level stays put while those edges move, so its depth changes by that edge's shift.", "With r²SCAN, VASP also relaxed the states that are stable or nearly so in a larger supercell, of 128 atoms whose images lie 12.0 Å apart, and corrected them likewise. That changed their energies by +0.76 eV at +5, +1.10 eV at +4, +0.17 eV at +3, +0.34 eV at +2, +0.06 eV at +1, +0.06 eV at 0, +0.01 eV at 0 with the hole trapped and +0.27 eV at −1. The results include those changes, while the structures are the first cell's. Any other charge takes the change of the nearest one that was repeated without a trapped carrier, or of that one's earlier structure where the larger cell chose another. Counting from the valence-band top, and with the structures that the larger cell chose, the first cell alone gave (+5/+2) at 1.53 eV; (+2/+1) at 1.53 eV; (+1/0) at 2.06 eV; (0/−1) at 2.58 eV. A still larger cell might move (+5/+1) and (0/−1) by up to as much again, either way.", "The level (+5/+1) takes more than one electron at once (negative U), and there the charge +4 lies 0.64 eV higher, +3 lies 0.07 eV higher and +2 lies 0.10 eV higher.", "At a charge of −1, it has 4 Al at 2.24 to 2.31 Å, where N had 4 Al at 1.94 Å. At a charge of 0, with one unpaired electron and 40% of the atoms' spin on one Si, it has 4 Al at 2.29 to 2.36 Å, where N had 4 Al at 1.94 Å. At a charge of +1, with two unpaired electrons and 43% of the atoms' spin on one Si, it has 4 Al at 2.31 to 2.52 Å, where N had 4 Al at 1.94 Å, and one Al atom has moved 0.7 Å away from the defect's site.", "By these energies the crystal can't form from N₂ at 1000 K and 1 bar (−1.03 eV for N), so, of the growths that its competing phases allow, the one that needs the least of that gas is taken, whether or not it is the best. These energies put the crystal 45 meV per atom above its competing phases of other formulas, so it is taken as level with them, which narrows the chemical potentials' range or fixes them.", "At a charge of −1 the defect can capture a hole from the valence-band top, which frees 2.79 eV. The atoms then move, by 1.8 amu^½ Å in mass-weighted distance, and give 0.63 eV to phonons, so the emission peaks at 2.16 eV. That relaxation includes its change of −0.01 eV from the first supercell to the larger one in r²SCAN, since that cell changed the two charges' energies unequally. Of the first supercell's 0.64 eV, 0.22 eV is the correction for the cell's size, mostly for the ions' polarisation beyond it. The motion and its forces are only those within the cell. By the forces that set off that motion, the phonons' mean energy is 70 meV, and so the Huang–Rhys factor is 9.0. That makes the band 0.50 eV wide at half its height in the cold, and 0.53 eV at 300 K. The two states' parabolas cross 1.8 eV up, which is the classical barrier to capture without light. Any error in HSE06's gap passes into these energies. Stiff modes rule the phonons' mean energy, so the Huang–Rhys factor is a lower bound. In our tests of an earlier version of this method in GaN, emission peaks were 0.15 to 0.9 eV too low, or 4 to 26% of its gap.", "At a charge of +5 the correction for the cell's size is 4.9 eV. It takes the charge as a point, and hasn't been tested here at so high a charge, so what rests on that state is less sure than usual.", "The size correction reaches 4.9 eV in the first supercell, so the energy at a charge of +5, +4 and +3 is less sure. HSE06 often makes so wide a gap too narrow, by a few tenths of an eV or, in the widest, by over 2 eV, so levels may lie further from one edge or both than is given, and one just inside the true gap may be missed. The edges' error also passes into the formation energies of charged states, and of those with a shallow or localised carrier.", "The chemical potentials rest on energies at 0 K in r²SCAN, by our DFT code, of the elements, the host and any competing phases, each relaxed within its symmetry and searched for lower magnetic states in small cells. Those phases were picked from lists of known and predicted crystals by earlier calculations and learned potentials' estimates, so one may have been missed. Unmeasured cells that seem to be only the host with a little of the guest weren't counted."], "on HSE06": ["Our DFT code then relaxed the perfect cell and ten of the defect's structures in HSE06, on the same lattice. The perfect cell's atoms moved by up to 0.01 Å, which gained 0.01 eV, and the defect's structures were given the same moves beforehand. The valence-band top and the gap of 4.54 eV are HSE06's by our DFT code for the crystal's own cell, whose atoms were relaxed likewise, but on a k-mesh and with its symmetry kept. That widened the gap by 0.01 eV.", "At each structure's end our DFT code searched for a lower electronic state, with the net spin free. The atoms were held in that search, so it can miss a state that is lower only once they have moved. For the states that count it found none more than 0.03 eV lower.", "With r²SCAN, VASP also relaxed the states that are stable or nearly so in a larger supercell, of 128 atoms whose images lie 12.0 Å apart, and corrected them likewise. That changed their energies by +0.76 eV at +5, +1.10 eV at +4, +0.17 eV at +3, +0.34 eV at +2, +0.06 eV at +1, +0.06 eV at 0 and +0.27 eV at −1. HSE06 wasn't run in that cell, and its energies at those charges are given the same changes. A still larger cell might move a level by up to as much again, either way. Any other charge takes the change of the nearest one that was repeated without a trapped carrier, or of that one's earlier structure where the larger cell chose another. Where its own hole is spread and not trapped, that state takes the change of the one without it.", "As the Fermi level rises through the gap, the defect's charge goes from +5 to +1, then 0, then −1. (+5/+1) lies 1.39 eV above the valence-band top and 3.15 eV below the conduction-band bottom. It takes more than one electron at once (negative U), and there the charge +4 lies 0.83 eV higher, +3 lies 0.21 eV higher and +2 lies 0.10 eV higher. (+1/0) lies 1.94 eV above the valence-band top and 2.60 eV below the conduction-band bottom. (0/−1) lies 2.62 eV above the valence-band top and 1.92 eV below the conduction-band bottom.", "Counting from the valence-band top, the study from r²SCAN's energies, in HSE06's gap of 4.53 eV on r²SCAN's structure, has (+5/+1) at 1.35 eV; (+1/0) at 2.07 eV; (0/−1) at 2.79 eV.", "At a charge of −1, it has 4 Al at 2.26 to 2.31 Å, where N had 4 Al at 1.94 Å. At a charge of 0, with one unpaired electron and 40% of the atoms' spin on one Si, it has 4 Al at 2.30 to 2.36 Å, where N had 4 Al at 1.94 Å. At a charge of +1, with two unpaired electrons and 42% of the atoms' spin on one Si, it has 4 Al at 2.32 to 2.52 Å, where N had 4 Al at 1.94 Å, and one Al atom has moved 0.7 Å away from the defect's site.", "The defect's own relaxation in HSE06 gained 0.01 eV at +5, 0.01 eV at +4, 0.01 eV at +3, 0.01 eV at +2, 0.01 eV at +1, 0.01 eV at 0 and 0.01 eV at −1.", "At a charge of −1 the defect can capture a hole from the valence-band top, which frees 2.62 eV. The atoms then move, by 1.7 amu^½ Å in mass-weighted distance, and give 0.62 eV to phonons, so the emission peaks at 2.00 eV. Of that relaxation, 0.22 eV is the correction for the cell's size, mostly for the ions' polarisation beyond it. The motion and its forces are only those within the cell. By the forces that set off that motion, the phonons' mean energy is 74 meV, and so the Huang–Rhys factor is 8.4. That makes the band 0.50 eV wide at half its height in the cold, and 0.53 eV at 300 K. The two states' parabolas cross 1.6 eV up, which is the classical barrier to capture without light. Any error in HSE06's gap passes into these energies. Stiff modes rule the phonons' mean energy, so the Huang–Rhys factor is a lower bound. This hybrid's light, as it's calculated here, wasn't checked against measurement.", "At a charge of +5 the correction for the cell's size is 4.1 eV. It takes the charge as a point, and hasn't been tested here at so high a charge, so what rests on that state is less sure than usual.", "HSE06 often makes so wide a gap too narrow, by a few tenths of an eV or, in the widest, by over 2 eV, so levels may lie further from one edge or both than is given, and one just inside the true gap may be missed."], "on DD-RSH-CAM": ["Our DFT code then relaxed the perfect cell and ten of the defect's structures in DD-RSH-CAM, on the same lattice. The perfect cell's atoms moved by up to 0.01 Å, which gained 0.01 eV, and the defect's structures were given the same moves beforehand. The valence-band top and the gap of 5.22 eV are DD-RSH-CAM's by our DFT code for the crystal's own cell, whose atoms were relaxed likewise, but on a k-mesh and with its symmetry kept. That widened the gap by 0.01 eV. DD-RSH-CAM's share of exact exchange falls from 100% at short range to 22% at long range, which is the inverse of the crystal's electronic permittivity, and is half way between at 0.3 Å.", "At each structure's end our DFT code searched for a lower electronic state, with the net spin free. The atoms were held in that search, so it can miss a state that is lower only once they have moved. For the states that count it found none more than 0.03 eV lower.", "With r²SCAN, VASP also relaxed the states that are stable or nearly so in a larger supercell, of 128 atoms whose images lie 12.0 Å apart, and corrected them likewise. That changed their energies by +0.76 eV at +5, +1.10 eV at +4, +0.17 eV at +3, +0.34 eV at +2, +0.06 eV at +1, +0.06 eV at 0 and +0.27 eV at −1. DD-RSH-CAM wasn't run in that cell, and its energies at those charges are given the same changes. A still larger cell might move a level by up to as much again, either way. Any other charge takes the change of the nearest one that was repeated without a trapped carrier, or of that one's earlier structure where the larger cell chose another. Where its own hole is spread and not trapped, that state takes the change of the one without it.", "As the Fermi level rises through the gap, the defect's charge goes from +5 to +1, then 0, then −1. (+5/+1) lies 1.92 eV above the valence-band top and 3.30 eV below the conduction-band bottom. It takes more than one electron at once (negative U), and there the charge +4 lies 0.86 eV higher, +3 lies 0.22 eV higher and +2 lies 0.10 eV higher. (+1/0) lies 2.45 eV above the valence-band top and 2.76 eV below the conduction-band bottom. (0/−1) lies 3.13 eV above the valence-band top and 2.09 eV below the conduction-band bottom.", "Counting from the valence-band top, the study from r²SCAN's energies, in HSE06's gap of 4.5 eV, has (+5/+1) at 1.35 eV; (+1/0) at 2.07 eV; (0/−1) at 2.79 eV. That puts (+5/+1) 3.18 eV, (+1/0) 2.46 eV and (0/−1) 1.74 eV below HSE06's conduction-band bottom.", "At a charge of −1, it has 4 Al at 2.26 to 2.32 Å, where N had 4 Al at 1.94 Å. At a charge of 0, with one unpaired electron and 41% of the atoms' spin on one Si, it has 4 Al at 2.30 to 2.36 Å, where N had 4 Al at 1.94 Å. At a charge of +1, with two unpaired electrons and 43% of the atoms' spin on one Si, it has 4 Al at 2.32 to 2.54 Å, where N had 4 Al at 1.94 Å, and one Al atom has moved 0.8 Å away from the defect's site.", "The defect's own relaxation in DD-RSH-CAM gained 0.03 eV at +5, 0.02 eV at +4, 0.02 eV at +3, 0.02 eV at +2, 0.02 eV at +1, 0.02 eV at 0 and 0.02 eV at −1.", "At a charge of −1 the defect can capture a hole from the valence-band top, which frees 3.13 eV. The atoms then move, by 1.7 amu^½ Å in mass-weighted distance, and give 0.63 eV to phonons, so the emission peaks at 2.49 eV. Of that relaxation, 0.22 eV is the correction for the cell's size, mostly for the ions' polarisation beyond it. The motion and its forces are only those within the cell. By the forces that set off that motion, the phonons' mean energy is 75 meV, and so the Huang–Rhys factor is 8.5. That makes the band 0.51 eV wide at half its height in the cold, and 0.54 eV at 300 K. The two states' parabolas cross 2.5 eV up, which is the classical barrier to capture without light. Any error in DD-RSH-CAM's gap passes into these energies. Stiff modes rule the phonons' mean energy, so the Huang–Rhys factor is a lower bound. This hybrid's light, as it's calculated here, wasn't checked against measurement.", "At a charge of +5 the correction for the cell's size is 4.1 eV. It takes the charge as a point, and hasn't been tested here at so high a charge, so what rests on that state is less sure than usual."]}, "run_times": ["HSE06 single point, with a search for lower states, in our DFT code, 2 runs (64 atoms): 89 to 515 s each on 8 vCPUs (AMD EPYC, Intel Xeon).", "HSE06 relaxation, with a search for lower states, in our DFT code, 11 runs (64 atoms): 68 to 1,635 s each on 8 vCPUs (AMD EPYC, Intel Xeon).", "HSE06 band edges of the host in our DFT code (16 atoms): 20 s on 16 vCPUs (AMD EPYC).", "HSE06 relaxation of the host's own cell in our DFT code (16 atoms): 82 s on 8 vCPUs (Intel Xeon).", "HSE06 band edges of the host in our DFT code (16 atoms): 69 s on 8 vCPUs (Intel Xeon).", "DD-RSH-CAM single point, with a search for lower states, in our DFT code, 2 runs (64 atoms): 201 to 694 s each on 8 vCPUs (AMD EPYC, Intel Xeon).", "DD-RSH-CAM relaxation, with a search for lower states, in our DFT code, 11 runs (64 atoms): 85 to 1,725 s each on 8 vCPUs (AMD EPYC, Intel Xeon).", "DD-RSH-CAM band edges of the host in our DFT code (16 atoms): 29 s on 16 vCPUs (AMD EPYC).", "DD-RSH-CAM relaxation of the host's own cell in our DFT code (16 atoms): 123 s on 8 vCPUs (Intel Xeon).", "DD-RSH-CAM band edges of the host in our DFT code (16 atoms): 55 s on 8 vCPUs (Intel Xeon).", "HSE06 single point of a reference in our DFT code, 2 runs (2 atoms): 8 to 13 s each on 8 vCPUs (AMD EPYC).", "r²SCAN single point, with a search for lower states, in our DFT code, 5 runs (64 atoms): 17 to 81 s each on 8 vCPUs (AMD EPYC, Intel Xeon).", "r²SCAN single point of a reference in our DFT code, 2 runs (2 atoms): 3 s each on 8 vCPUs (AMD EPYC).", "G₀W₀ of the host in our DFT code (16 atoms): 14 s on 16 vCPUs (AMD EPYC).", "G₀W₀ of a doped supercell in our DFT code (64 atoms): 47 s on 16 vCPUs (Intel Xeon)."]}